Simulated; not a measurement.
{"formula": "YFe2AsN", "space_group": "Cmcm", "property": "altermagnetism and spin splitting", "method": {"name": "r²SCAN", "program": "dft", "known_error": "Its classing of a given order agreed with a second analysis for all 137 antiferromagnets in our tests, so it is as sure as the calculated order and structure."}, "notes": ["The remaining notes are on the crystal's structure and ground state.", "r²SCAN can give a metal moments that are too large, or that the real one lacks, and can choose the wrong order."], "structure": {"cell": {"a": 3.539, "b": 11.036, "c": 7.206}, "sites": [["Y", "4c", 0, 0.4657, 0.25], ["Fe", "8f", 0, 0.168, 0.044], ["As", "4c", 0, 0.7349, 0.25], ["N", "4a", 0, 0, 0]], "relaxed_in": "r²SCAN", "starting_structure": "a calculated one, made by putting other elements into a structure from the Materials Project or the Crystallography Open Database and relaxing it with the learned potential PET-OMat"}, "values": {"is_altermagnet": false, "largest_spin_moment_within_a_sphere_μB": 2.39, "best_other_order_less_best_altermagnet_meV_per_magnetic_atom": -10}, "ground_state": {"method": "r²SCAN", "program": "dft", "energy_above_hull_meV_per_atom": 27, "magnetic_order": "antiferromagnetic"}, "notes_on_the_results": {"notes": ["In the calculated order, spins are parallel out to 2.61 Å, and opposed in all of the Fe–Fe pairs at 2.97 Å and in none at 3.54 Å. The real crystal's pattern can be another.", "It isn't an altermagnet, since a translation takes one spin's atoms to the other's, which makes the two spins' bands the same at every k-point. Of the orders that were searched, the best altermagnet lies 10 meV per Fe higher. That compares the best order of each sort on the structure and k-points of the search's rougher runs, and so leaves out what each gains by relaxing."]}}